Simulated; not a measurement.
{"formula": "Cs4(O2)F3", "space_group": "C2/c", "property": "relaxed structure and formation energy", "method": {"name": "r²SCAN+rVV10", "program": "dft"}, "notes": ["The hull is built from a list of measured and predicted phases of these elements, in the same method. Most of those were relaxed by a learned potential and then loosely by DFT, which in a few left the potential's cell as it was.", "A label such as Cs1 counts that element's sites, in the structure's order.", "The formation energy is relative to bcc Cs, O₂ molecules and F₂ molecules.", "Our list of phases has no other structure of this formula, so none was compared.", "Where the moments lie on non-metals, the gap in r²SCAN+rVV10 can be far narrower than a hybrid functional's.", "r²SCAN+rVV10 can choose the wrong magnetic order, or give one to a crystal that really has none."], "caution": "Some of these results are doubtful; see the notes after them.", "structure": {"cell": {"a": 14.077, "b": 8.763, "c": 7.72, "beta": 110.39}, "sites": [["Cs", "8f", -0.0083, 0.259, -0.0095], ["Cs", "8f", 0.2743, 0.4397, 0.6949], ["O", "8f", 0.2004, 0.2458, 0.954], ["F", "4e", 0, 1.0099, 0.25], ["F", "8f", 0.1411, 0.3691, 0.3261]], "relaxed_in": "r²SCAN+rVV10", "before_relaxation": {"source": "a calculated one from the Alexandria database", "space_group": "C2/c", "cell": {"a": 15.024, "b": 8.874, "c": 8.153, "beta": 101}, "sites": [["Cs", "8f", 0.0162, 0.2366, 0.0219], ["Cs", "8f", 0.2487, 0.426, 0.6831], ["O", "8f", 0.2082, 0.2244, 0.9662], ["F", "4e", 0, 0.9896, 0.25], ["F", "8f", 0.1395, 0.3523, 0.3528]]}}, "values": {"formation_energy_eV_per_atom": -2.227, "energy_above_hull_meV_per_atom": 58, "cohesive_energy_eV_per_atom": 3.5, "band_gap_eV": 0.89, "gap_is_direct": false, "least_direct_gap_eV": 0.92, "density_g_per_cm3": 4.62, "volume_Å3_per_atom": 24.79, "magnetic_order": "ferromagnetic", "kind_of_order_is_decided_in_this_method": false, "net_moment_μB_per_formula_unit": 1.0, "dimensions_of_bonding": 3, "is_polar": false, "nearest_neighbours_Å": {"O–O": 1.33, "Cs–F": 2.88}, "neighbours": {"Cs1": "4 F (2 at 2.88, 1 at 2.94 and 1 at 3.03 Å) and 2 O at 3.05 and 3.55 Å [1 more O at 4.20 Å]", "Cs2": "4 F at 2.88 to 3.09 Å and 4 O (1 at 2.99, 2 at 3.07 and 1 at 3.28 Å)", "O": "1 O at 1.33 Å and 6 Cs at 2.99 to 3.55 Å", "F1": "6 Cs (2 at 2.94, 2 at 3.03 and 2 at 3.09 Å)", "F2": "5 Cs (3 at 2.88, 1 at 2.94 and 1 at 2.98 Å)"}, "shortest_distances_of_other_pairs_Å": {"Cs–Cs": 3.77}, "lowest_mixture_of_other_formulas": [{"formula": "CsF", "space_group": "Fm-3m", "share_of_atoms": 0.667, "formation_energy_eV_per_atom": -2.919, "structure_is_from": "the Materials Project"}, {"formula": "CsO2", "space_group": "C2/c", "share_of_atoms": 0.333, "formation_energy_eV_per_atom": -1.017, "structure_is_from": "our own calculations"}], "energy_above_that_mixture_meV_per_atom": 58}, "notes_on_the_results": {"notes": ["DFT reaches this structure both by itself and after a learned potential has taken the relaxation's first steps. No distortion of lower symmetry was looked for, except any that an order of spins or orbitals brings, so the crystal may be unstable against one.", "The lowest orders that were compared lie within 1 meV per magnetic atom of each other, so in this method the crystal would order only below about 10 K, if at all, unless other pairs of spins couple more strongly.", "The magnetic order is undecided, since the lowest states are too close to rank with confidence.", "The gap depends on the order: in r²SCAN+rVV10 and on the same k-points, another state, with opposed spins and no net moment, has a gap that is 0.08 eV wider.", "The band gap is indirect, from Γ to the zone-boundary point k = (1, 0, 0). Both edges of the gap belong to the minority spin. The least direct gap within one spin lies at a point near k = (0.53, 0, −0.55). Here k is in the reciprocal axes of the conventional cell."], "on_the_method": {"known_error": "On compounds with a large volume per atom in our tests, it missed measured formation enthalpies by 0.06 eV per atom and volumes by 1.7% on average. Its competing phases and elements may have used any of our builds. Put on one zero, their energies agreed within 0.13 meV per atom in nine of ten, but about one magnetic run in fifty ended in another state."}}, "run_times": {"relaxation_and_ground_state": ["The learned potential PET-MAD, first guess at the structure, which DFT may not use (18 atoms): 8 s on 4 vCPUs (AMD EPYC).", "r²SCAN+rVV10 single point, 13 runs (spin-polarised): from 14 s (18 atoms, 24 k-points) to 55 s (36 atoms, 48 k-points) on 16 vCPUs (Intel Xeon), summing to 5.0 min.", "r²SCAN+rVV10 single point (18 atoms, 30 k-points, light settings): 16 s on 4 vCPUs (Intel Xeon).", "r²SCAN+rVV10 relaxation, 3 runs (18 atoms, spin-polarised): from 14 s (24 k-points, 2 steps) to 50 s (48 k-points, 7 steps) on 16 vCPUs (Intel Xeon), summing to 82 s.", "r²SCAN+rVV10 single point with band energies, 2 runs (18 atoms, 96 k-points, spin-polarised): 30 s (bands at 40 k-points) and 75 s (bands at 96 k-points) on 16 vCPUs (Intel Xeon).", "Together these used 2.2 vCPU-hours."]}}